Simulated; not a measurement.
{"formula": "CsLiPuS3", "space_group": "P2_1/m", "property": "effective masses", "method": {"name": "r²SCAN+rVV10 without spin–orbit coupling or phonons, as the bare bands' conductivity masses, averaged over each edge's carriers at 300 K", "program": "The DFT code and BoltzTraP2 26.3.1", "known_error": "We have no test on magnets or on bands as narrow as its electrons', whose masses depend strongly on the functional, and whose real carriers often hop as small polarons."}, "notes": ["A carrier's mass is the harmonic mean over directions.", "The distance to the next band is the least at one k-point, among the states within 0.1 eV of the edge.", "A density-of-states mass is that of one band with both spins which would hold as many carriers.", "The moments are held in their order, which a real crystal may have lost at 300 K. Another order, even of nearly the same energy, can halve or double a heavy mass.", "Values are capped at 50 mₑ. A heavier mass is only rough, and the interpolation's noise can make it far too light.", "In reality an actinide's 5f bands are much changed by spin–orbit coupling and by correlation, which are left out, so the figures for any edge that is made of them are only a rough guide.", "Coordinates of k are in the reciprocal axes of the conventional cell.", "The remaining notes are on the crystal's structure and ground state.", "A partly filled 5f shell has several states in r²SCAN, and a calculation can end in one that is up to 0.1 eV per atom above the lowest, with another gap and another ranking of the magnetic orders.", "r²SCAN puts the filled 5f levels of plutonium too high and the empty ones too low, so the real gap may be much wider than r²SCAN's.", "r²SCAN+rVV10 can choose the wrong magnetic order, or give one to a crystal that really has none."], "caution": "Some of these results are doubtful; see the notes after them.", "values": {"electron_mass_mₑ": 15, "electron_masses_by_direction_mₑ": {"along b": 7.8, "at 3° from [101]": 16, "along [10−1]": "over 50"}, "electron_density_of_states_mass_mₑ": 11, "effective_density_of_conduction_states_at_300_K_per_cm3": 9.2e+20, "conduction_bottom_at": "zone-boundary point k = (0, 0.5, 0)", "distance_to_the_next_conduction_band_of_its_spin_eV": 0.0, "distance_to_the_conduction_bottom_of_the_other_spin_eV": 1.25, "hole_mass_mₑ": 1.2, "hole_masses_by_direction_mₑ": {"along b": 0.44, "at 2° from [101]": 6.6, "at 6° from [10−1]": "over 50"}, "hole_density_of_states_mass_mₑ": 2.7, "effective_density_of_valence_states_at_300_K_per_cm3": 1.1e+20, "valence_top_at": "zone-boundary point k = (0.5, 0, 0)", "distance_to_the_next_valence_band_of_its_spin_eV": 0.01, "distance_to_the_valence_top_of_the_other_spin_eV": 0.56}, "structure": {"cell": {"a": 9.031, "b": 4.129, "c": 9.545, "beta": 110.07}, "sites": [["Cs", "2e", 0.2201, 0.25, 0.2638], ["Li", "2e", 0.0781, 0.25, 0.5976], ["Pu", "2e", 0.6807, 0.25, 0.1516], ["S", "2e", 0.1344, 0.25, 0.8652], ["S", "2e", 0.5211, 0.25, 0.8506], ["S", "2e", 0.8023, 0.25, 0.4413]], "relaxed_in": "r²SCAN+rVV10", "starting_structure": "a calculated one from the Alexandria database"}, "ground_state": {"method": "r²SCAN+rVV10", "program": "dft", "energy_above_hull_meV_per_atom": 6, "magnetic_order": "ferromagnetic", "kind_of_order_is_decided_in_this_method": false}, "notes_on_the_results": {"notes": ["Electrons, whose edge lies at the zone-boundary point k = (0, 0.5, 0): 7.84 mₑ along b, 15.8 at 3° from [101] and 160 along [10−1], with a harmonic mean of 15.2. Their density-of-states mass, that of one band with both spins which would hold as many carriers as all their valleys do, is 11.0 mₑ. Two bands of one spin meet at the edge, to within 5 meV. The other spin's edge lies about 1.25 eV higher.", "Holes, whose edge lies at the zone-boundary point k = (0.5, 0, 0): 0.44 mₑ along b, 6.56 at 2° from [101] and 91 at 6° from [10−1], with a harmonic mean of 1.23. Their density-of-states mass, that of one band with both spins which would hold as many carriers as all their valleys do, is 2.74 mₑ. At the edge's own wavevector, the next band of its spin lies 0.21 eV lower. Among the states within 0.1 eV of the edge, that vertical distance falls to about 0.01 eV. The other spin's edge lies about 0.56 eV lower.", "HSE06 puts the valence top at Γ, so the holes' masses may differ from these.", "The gap of these bands, 0.59 eV, is well under HSE06's, 1.77, so their edges may be other states than the real ones, or have other shapes.", "The remaining notes are on the crystal's structure and ground state.", "The ground state's moments on plutonium are the spins alone, without the orbital moments that spin–orbit coupling brings. The real moments on plutonium, and their order, may be quite different, or they may vanish.", "The magnetic order is undecided, since the lowest states are too close to rank with confidence."]}, "run_times": {"this_property": ["r²SCAN+rVV10 single point with band energies, 7 runs (12 atoms, 120 k-points, spin-polarised): from 54 s (bands at 2 k-points) to 95 s (bands at 320 k-points) on 16 vCPUs (AMD EPYC), summing to 8.6 min.", "BoltzTraP2, band interpolation and Boltzmann transport (12 atoms, 11 bands, 820 irreducible k-points): 37 s on 4 vCPUs (AMD EPYC).", "Together these used 2.3 vCPU-hours."]}}